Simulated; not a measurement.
{"material": "NiAl(110) on B-ended MgB₂(10−14) (aluminium diboride structure)", "family": "metal films on borides", "design": {"metal": "NiAl(110)", "substrate": "MgB2(10-14):B"}, "interface": "NiAl(110) on B-ended MgB₂(10−14) (aluminium diboride structure)", "metal_structure": "caesium chloride", "model": "A clean film on a clean face, at 0 K. It is strained to a common cell with at least six of its atoms to a layer, and never to a smaller one or a multiple of that, even where the two lattices match, so it usually meets the face at many different sites. The work of adhesion is the work to part them, or twice the metal's surface energy if that is less. The contact angle follows from it by the Young–Dupré equation.", "method": "r²SCAN+rVV10 with PAW at 450 eV, in the DFT code. The learned potential PET-MAD searched for the face's reconstruction and the film's placing, and DFT relaxed the lowest that it found, with the ceramic's lower half held and the film's outer layers rigid. There is no dipole correction. Each material's crystal and surface energy, and an insulator's band edges, were calculated once beforehand, and aren't among this design's timed runs.", "check_against_measurements": {"summary": "The work of adhesion was compared with published wetting, mostly read at second hand (Samsonov 1973, Passerone 2006 and 2007, and others). Nearly all is of liquid drops, whose works were divided by 0.78, the median ratio of the liquids' measured tensions to the calculated surface energies. On 18 pairs, changes were 1.21 J/m² off, against 1.36 for predicting none. All 18 were calculated to wet fully, though 13 were measured at over 90°, perhaps on oxidised faces. Each value is then twice the metal's surface energy, whatever the substrate. With one disputed pair, Cu on TiB₂, the method is no better than predicting no change. The height is unchecked. Those pairs are all on TiB₂, ZrB₂ and HfB₂, so the other borides are unchecked, as are films of Sb, Bi and compounds.", "properties": {"work of adhesion": {"bar": "missed, with an error in a change of 1.21 J/m² where at most 0.45 was allowed, and 55% of signs right where 80% were needed", "least_change_taken_as_resolved": "1.3 J/m²"}}}, "warnings": ["This face's ending names its highest atoms, or an ionic crystal's highest cation, which needn't make up its whole outer plane.", "The film is perfectly ordered, and none of its elements is let gather at a face. Its contact angle is only formal."], "work_of_adhesion_J_per_m2": 2.19, "work_to_part_J_per_m2": 2.19, "work_to_part_before_sides_relax_J_per_m2": 3.51, "work_to_part_by_PET_MAD_J_per_m2": 1.9, "given_back_as_sides_relax_J_per_m2": {"film": 0.5, "ceramic": 0.82}, "contact_angle_degrees": 84, "metal_surface_energy_J_per_m2": 2.0, "ceramic_surface_energy_mean_of_both_faces_J_per_m2": 2.19, "first_layer_above_highest_ceramic_atom_angstrom": 1.39, "first_layer_to_nearest_ceramic_atom": {"Al–B": {"least_angstrom": 2.19, "mean_angstrom": 2.69, "film_atoms": 9, "film_atoms_near_the_least": 6, "near_means_within_angstrom": 0.35}, "Al–Mg": {"least_angstrom": 2.7, "mean_angstrom": 3.29, "film_atoms": 9, "film_atoms_near_the_least": 3, "near_means_within_angstrom": 0.35}, "Ni–B": {"least_angstrom": 1.92, "mean_angstrom": 2.87, "film_atoms": 9, "film_atoms_near_the_least": 5, "near_means_within_angstrom": 0.35}, "Ni–Mg": {"least_angstrom": 2.42, "mean_angstrom": 3.11, "film_atoms": 9, "film_atoms_near_the_least": 4, "near_means_within_angstrom": 0.35}}, "in_the_top_angstrom_of_a_cell_of_the_bare_face": "2 B", "area_angstrom2": 103.0, "film_principal_strains": [0.0536, -0.0595], "angle_as_laid_between_film_shortest_in_plane_bond_and_face_shortest_repeat_degrees": 29.3, "k_mesh": [3, 2, 1], "crystals": ["MgB₂ is indexed in P6/mmm, with a = 3.067 Å, c = 3.504 Å, as DFT relaxed it. It started from the Crystallography Open Database's entry 1000026, which PET-MAD relaxed first.", "NiAl is indexed in Pm-3m, with a = 2.857 Å, as DFT relaxed it. It started from the Crystallography Open Database's entry 9008802, which PET-MAD relaxed first."], "structure_relaxed_by_PET_MAD": {"cell_angstrom": [[-4.424, 8.069, 0.0], [-11.286, -2.69, 0.0], [0.0, 0.0, 26.648]], "elements": ["B", "B", "B", "B", "B", "B", "Mg", "Mg", "Mg", "B", "B", "B", "B", "B", "B", "Mg", "Mg", "Mg", "B", "B", "B", "B", "B", "B", "Mg", "Mg", "Mg", "B", "B", "B", "B", "B", "B", "Mg", "Mg", "Mg", "B", "B", "B", "B", "B", "B", "Mg", "Mg", "Mg", "B", "B", "B", "B", "B", "B", "Mg", "Mg", "Mg", "B", "B", "B", "B", "B", "B", "Mg", "Mg", "Mg", "B", "B", "B", "B", "B", "B", "Mg", "Mg", "Mg", "B", "B", "B", "B", "B", "B", "Mg", "Mg", "Mg", "B", "B", "B", "B", "B", "B", "Mg", "Mg", "Mg", "Al", "Al", "Al", "Al", "Al", "Al", "Al", "Al", "Al", "Ni", "Ni", "Ni", "Ni", "Ni", "Ni", "Ni", "Ni", "Ni", "Al", "Al", "Al", "Al", "Al", "Al", "Al", "Al", "Al", "Ni", "Ni", "Ni", "Ni", "Ni", "Ni", "Ni", "Ni", "Ni", "Al", "Al", "Al", "Al", "Al", "Al", "Al", "Al", "Al", "Ni", "Ni", "Ni", "Ni", "Ni", "Ni", "Ni", "Ni", "Ni", "Al", "Al", "Al", "Al", "Al", "Al", "Al", "Al", "Al", "Ni", "Ni", "Ni", "Ni", "Ni", "Ni", "Ni", "Ni", "Ni"], "positions_angstrom": [[-11.81, 3.277, 13.225], [-12.992, 0.002, 13.278], [-16.344, 4.025, 13.274], [-10.795, 1.761, 13.231], [-12.813, -2.514, 13.288], [-15.426, 5.566, 13.509], [-8.447, 2.296, 12.722], [-7.133, -0.406, 12.792], [-9.95, 5.102, 12.76], [-11.756, -1.26, 12.506], [-14.753, 4.262, 12.561], [-12.806, 1.723, 13.007], [-11.731, 0.494, 12.243], [-10.203, -2.057, 12.129], [-13.331, 3.274, 12.375], [-5.334, 2.24, 12.326], [-3.938, -0.406, 12.09], [-6.874, 4.968, 12.247], [-10.32, 1.24, 11.662], [-8.822, -1.331, 11.577], [-11.871, 4.088, 11.724], [-8.827, 0.366, 11.342], [-11.819, 5.795, 11.383], [-10.435, 3.021, 11.654], [-3.905, 4.912, 11.221], [-2.46, 2.083, 11.116], [-5.377, 7.545, 11.08], [-7.347, 1.213, 10.964], [-10.317, 6.597, 10.956], [-8.84, 3.889, 11.054], [-7.347, 2.974, 10.767], [-5.865, 0.286, 10.755], [-8.822, 5.637, 10.751], [-10.777, -0.66, 10.264], [-13.72, 4.714, 10.306], [-12.257, 2.052, 10.303], [-5.856, 3.791, 10.306], [-4.405, 1.088, 10.221], [-7.352, 6.444, 10.213], [-4.387, 2.854, 9.985], [-2.938, 0.129, 9.882], [-5.875, 5.514, 9.926], [-9.298, 1.898, 9.575], [-7.823, -0.791, 9.575], [-10.773, 4.588, 9.575], [-2.918, 3.648, 9.298], [-1.443, 0.958, 9.298], [-4.392, 6.337, 9.298], [-12.728, 0.017, 9.02], [-11.254, -2.672, 9.02], [-14.203, 2.707, 9.02], [-6.348, 1.767, 8.743], [-4.874, -0.923, 8.743], [-7.823, 4.456, 8.743], [-11.259, 0.824, 8.366], [-9.784, -1.866, 8.366], [-12.734, 3.514, 8.366], [-9.766, -0.107, 8.075], [-12.716, 5.272, 8.075], [-11.241, 2.583, 8.075], [-4.864, 4.331, 7.988], [-3.389, 1.641, 7.988], [-6.339, 7.02, 7.988], [-8.251, 0.724, 7.597], [-11.201, 6.103, 7.597], [-9.726, 3.414, 7.597], [-8.238, 2.479, 7.342], [-6.763, -0.21, 7.342], [-9.713, 5.169, 7.342], [-11.764, -1.198, 7.135], [-14.713, 4.181, 7.135], [-13.238, 1.492, 7.135], [-6.7, 3.324, 6.784], [-5.226, 0.634, 6.784], [-8.175, 6.014, 6.784], [-5.273, 2.355, 6.537], [-3.798, -0.335, 6.537], [-6.747, 5.045, 6.537], [-10.121, 1.449, 6.256], [-8.646, -1.241, 6.256], [-11.595, 4.138, 6.256], [-3.779, 3.203, 5.812], [-2.304, 0.513, 5.812], [-5.254, 5.893, 5.812], [-4.254, 4.694, 5.639], [-2.779, 2.004, 5.639], [-5.728, 7.384, 5.639], [-7.124, 1.342, 5.5], [-10.074, 6.721, 5.5], [-8.599, 4.032, 5.5], [-13.934, 11.38, 15.126], [-11.718, 4.845, 15.015], [-13.901, 6.361, 14.951], [-16.355, 2.498, 14.853], [-16.2, 7.697, 15.056], [-18.498, 4.2, 14.848], [-18.507, 9.104, 14.879], [-9.472, 8.345, 14.926], [-11.678, 9.818, 15.091], [-7.34, 4.256, 14.885], [-9.45, 5.855, 15.074], [-11.693, 7.312, 15.189], [-13.942, 3.716, 14.629], [-13.986, 8.908, 14.92], [-16.212, 5.055, 15.192], [-16.149, 10.366, 14.993], [-18.753, 6.685, 13.977], [-20.765, 8.158, 14.963], [-8.33, 5.058, 17.065], [-10.575, 6.552, 17.125], [-12.86, 8.075, 17.087], [-15.074, 4.415, 17.102], [-15.069, 9.547, 17.072], [-17.375, 5.958, 17.084], [-12.898, 2.985, 17.01], [-19.574, 7.428, 16.976], [-21.831, 8.952, 17.018], [-12.804, 10.6, 17.125], [-10.644, 4.026, 17.104], [-12.856, 5.542, 17.07], [-19.564, 9.951, 16.98], [-15.124, 6.959, 17.047], [-17.358, 3.438, 16.969], [-17.318, 8.544, 17.055], [-19.61, 4.878, 17.051], [-10.532, 9.09, 17.073], [-13.922, 11.333, 19.127], [-11.735, 4.758, 19.127], [-13.972, 6.252, 19.127], [-16.259, 2.666, 19.127], [-16.209, 7.746, 19.127], [-18.496, 4.16, 19.127], [-18.446, 9.241, 19.127], [-9.448, 8.344, 19.127], [-11.685, 9.838, 19.127], [-7.236, 4.31, 19.127], [-9.473, 5.804, 19.127], [-11.71, 7.298, 19.127], [-13.997, 3.712, 19.127], [-13.947, 8.792, 19.127], [-16.234, 5.206, 19.127], [-16.184, 10.287, 19.127], [-18.472, 6.7, 19.127], [-20.709, 8.195, 19.127], [-8.354, 5.057, 21.148], [-10.592, 6.551, 21.148], [-12.829, 8.045, 21.148], [-15.116, 4.459, 21.148], [-15.066, 9.54, 21.148], [-17.353, 5.953, 21.148], [-12.879, 2.965, 21.148], [-19.59, 7.448, 21.148], [-21.827, 8.942, 21.148], [-12.804, 10.586, 21.148], [-10.616, 4.011, 21.148], [-12.854, 5.505, 21.148], [-19.565, 9.988, 21.148], [-15.091, 6.999, 21.148], [-17.378, 3.413, 21.148], [-17.328, 8.494, 21.148], [-19.615, 4.907, 21.148], [-10.567, 9.091, 21.148]]}, "structure_relaxed_by_DFT": {"cell_angstrom": [[-4.424, 8.069, 0.0], [-11.286, -2.69, 0.0], [0.0, 0.0, 26.648]], "elements": ["B", "B", "B", "B", "B", "B", "Mg", "Mg", "Mg", "B", "B", "B", "B", "B", "B", "Mg", "Mg", "Mg", "B", "B", "B", "B", "B", "B", "Mg", "Mg", "Mg", "B", "B", "B", "B", "B", "B", "Mg", "Mg", "Mg", "B", "B", "B", "B", "B", "B", "Mg", "Mg", "Mg", "B", "B", "B", "B", "B", "B", "Mg", "Mg", "Mg", "B", "B", "B", "B", "B", "B", "Mg", "Mg", "Mg", "B", "B", "B", "B", "B", "B", "Mg", "Mg", "Mg", "B", "B", "B", "B", "B", "B", "Mg", "Mg", "Mg", "B", "B", "B", "B", "B", "B", "Mg", "Mg", "Mg", "Al", "Al", "Al", "Al", "Al", "Al", "Al", "Al", "Al", "Ni", "Ni", "Ni", "Ni", "Ni", "Ni", "Ni", "Ni", "Ni", "Al", "Al", "Al", "Al", "Al", "Al", "Al", "Al", "Al", "Ni", "Ni", "Ni", "Ni", "Ni", "Ni", "Ni", "Ni", "Ni", "Al", "Al", "Al", "Al", "Al", "Al", "Al", "Al", "Al", "Ni", "Ni", "Ni", "Ni", "Ni", "Ni", "Ni", "Ni", "Ni", "Al", "Al", "Al", "Al", "Al", "Al", "Al", "Al", "Al", "Ni", "Ni", "Ni", "Ni", "Ni", "Ni", "Ni", "Ni", "Ni"], "positions_angstrom": [[-11.775, 3.29, 13.252], [-13.001, -0.064, 13.256], [-16.346, 3.985, 13.272], [-10.827, 1.728, 13.263], [-12.832, -2.54, 13.319], [-15.452, 5.532, 13.525], [-8.458, 2.308, 12.73], [-7.142, -0.4, 12.786], [-9.961, 5.092, 12.774], [-11.773, -1.274, 12.547], [-14.75, 4.255, 12.567], [-12.825, 1.723, 13.052], [-11.73, 0.48, 12.279], [-10.229, -2.058, 12.144], [-13.331, 3.259, 12.372], [-5.399, 2.218, 12.244], [-3.951, -0.408, 12.093], [-6.891, 4.974, 12.213], [-10.342, 1.243, 11.665], [-8.849, -1.336, 11.582], [-11.881, 4.076, 11.718], [-8.86, 0.367, 11.336], [-11.832, 5.785, 11.385], [-10.433, 3.034, 11.601], [-3.934, 4.91, 11.238], [-2.49, 2.076, 11.106], [-5.41, 7.521, 11.083], [-7.363, 1.214, 10.97], [-10.324, 6.594, 10.961], [-8.847, 3.893, 11.05], [-7.355, 2.975, 10.765], [-5.879, 0.278, 10.743], [-8.828, 5.644, 10.756], [-10.79, -0.669, 10.277], [-13.736, 4.707, 10.316], [-12.281, 2.04, 10.306], [-5.872, 3.787, 10.275], [-4.411, 1.083, 10.22], [-7.365, 6.444, 10.196], [-4.391, 2.851, 9.96], [-2.942, 0.131, 9.872], [-5.879, 5.518, 9.906], [-9.298, 1.898, 9.575], [-7.823, -0.791, 9.575], [-10.773, 4.588, 9.575], [-2.918, 3.648, 9.298], [-1.443, 0.958, 9.298], [-4.392, 6.337, 9.298], [-12.728, 0.017, 9.02], [-11.254, -2.672, 9.02], [-14.203, 2.707, 9.02], [-6.348, 1.767, 8.743], [-4.874, -0.923, 8.743], [-7.823, 4.456, 8.743], [-11.259, 0.824, 8.366], [-9.784, -1.866, 8.366], [-12.734, 3.514, 8.366], [-9.766, -0.107, 8.075], [-12.716, 5.272, 8.075], [-11.241, 2.583, 8.075], [-4.864, 4.331, 7.988], [-3.389, 1.641, 7.988], [-6.339, 7.02, 7.988], [-8.251, 0.724, 7.597], [-11.201, 6.103, 7.597], [-9.726, 3.414, 7.597], [-8.238, 2.479, 7.342], [-6.763, -0.21, 7.342], [-9.713, 5.169, 7.342], [-11.764, -1.198, 7.135], [-14.713, 4.181, 7.135], [-13.238, 1.492, 7.135], [-6.7, 3.324, 6.784], [-5.226, 0.634, 6.784], [-8.175, 6.014, 6.784], [-5.273, 2.355, 6.537], [-3.798, -0.335, 6.537], [-6.747, 5.045, 6.537], [-10.121, 1.449, 6.256], [-8.646, -1.241, 6.256], [-11.595, 4.138, 6.256], [-3.779, 3.203, 5.812], [-2.304, 0.513, 5.812], [-5.254, 5.893, 5.812], [-4.254, 4.694, 5.639], [-2.779, 2.004, 5.639], [-5.728, 7.384, 5.639], [-7.124, 1.342, 5.5], [-10.074, 6.721, 5.5], [-8.599, 4.032, 5.5], [-13.99, 11.352, 15.115], [-11.754, 4.797, 15.008], [-13.92, 6.327, 14.973], [-16.405, 2.462, 14.849], [-16.23, 7.643, 15.072], [-18.527, 4.192, 14.868], [-18.535, 9.065, 14.874], [-9.501, 8.314, 14.935], [-11.724, 9.781, 15.09], [-7.388, 4.222, 14.861], [-9.455, 5.842, 15.077], [-11.719, 7.268, 15.173], [-14.002, 3.61, 14.6], [-14.029, 8.895, 14.889], [-16.251, 4.998, 15.184], [-16.239, 10.288, 15.005], [-18.781, 6.698, 14.023], [-20.814, 8.121, 14.894], [-8.35, 5.031, 17.034], [-10.592, 6.537, 17.092], [-12.89, 8.056, 17.051], [-15.091, 4.395, 17.07], [-15.099, 9.525, 17.036], [-17.401, 5.92, 17.056], [-12.924, 2.968, 16.987], [-19.6, 7.395, 16.906], [-21.859, 8.916, 16.974], [-12.839, 10.569, 17.101], [-10.669, 4.015, 17.083], [-12.862, 5.543, 17.072], [-19.604, 9.922, 16.954], [-15.145, 6.923, 17.05], [-17.38, 3.396, 16.963], [-17.353, 8.518, 17.042], [-19.635, 4.852, 17.036], [-10.562, 9.069, 17.054], [-13.93, 11.337, 19.097], [-11.742, 4.762, 19.097], [-13.979, 6.256, 19.097], [-16.266, 2.67, 19.097], [-16.217, 7.751, 19.097], [-18.504, 4.164, 19.097], [-18.454, 9.245, 19.097], [-9.455, 8.348, 19.097], [-11.692, 9.843, 19.097], [-7.243, 4.314, 19.097], [-9.48, 5.808, 19.097], [-11.717, 7.302, 19.097], [-14.004, 3.716, 19.097], [-13.954, 8.797, 19.097], [-16.241, 5.21, 19.097], [-16.192, 10.291, 19.097], [-18.479, 6.705, 19.097], [-20.716, 8.199, 19.097], [-8.362, 5.061, 21.117], [-10.599, 6.555, 21.117], [-12.836, 8.05, 21.117], [-15.123, 4.463, 21.117], [-15.073, 9.544, 21.117], [-17.36, 5.958, 21.117], [-12.886, 2.969, 21.117], [-19.597, 7.452, 21.117], [-21.834, 8.946, 21.117], [-12.811, 10.59, 21.117], [-10.624, 4.015, 21.117], [-12.861, 5.509, 21.117], [-19.572, 9.992, 21.117], [-15.098, 7.004, 21.117], [-17.385, 3.417, 21.117], [-17.335, 8.498, 21.117], [-19.622, 4.912, 21.117], [-10.574, 9.096, 21.117]]}, "run_times": ["search of a film's placings with PET-MAD (162 atoms): 166 s on 16 vCPUs (Intel Xeon).", "r²SCAN+rVV10 relaxation of a slab, 7 runs (72 to 162 atoms): 54 to 828 s each on 16 vCPUs (AMD EPYC, Intel Xeon)."]}